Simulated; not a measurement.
{"formula": "BaMg4Zn2", "space_group": "Cmmm", "property": "plasma frequency and Fermi velocity", "method": {"name": "r²SCAN", "program": "The DFT code and BoltzTraP2 26.3.1", "known_error": "In our tests on 28 metals, its plasma frequencies missed the measured ones by 13% in the median and were mostly too high, most of all in the magnets Fe and FeSn, at 1.7 and 2.6 times the measured."}, "notes": ["BoltzTraP2 interpolated the bands from 1398 irreducible k-points. The sums over the Fermi surface are at 300 K, without spin–orbit coupling. The plasma frequency is Drude's, unscreened. All electrons are taken to have one mean free path λ, which isn't calculated. Correlations that make electrons heavier are left out."], "structure": {"cell": {"a": 4.59, "b": 16.499, "c": 4.63}, "sites": [["Ba", "2a", 0, 0, 0], ["Mg", "4i", 0, 0.3169, 0], ["Mg", "4j", 0, 0.1833, 0.5], ["Zn", "4j", 0, 0.4186, 0.5]], "relaxed_in": "r²SCAN", "starting_structure": "a calculated one from the Alexandria database"}, "values": {"plasma_frequency_eV": 5.49, "rms_fermi_velocity_1e5_m_per_s": 7.05, "resistivity_times_mean_free_path_1e-16_ohm_m2": 12.2, "lowest_plasma_frequency_eV": 4.83, "highest_plasma_frequency_eV": 5.92, "resistivity_times_mean_free_path_along_best_axis_1e-16_ohm_m2": 10.4, "resistivity_times_mean_free_path_along_worst_axis_1e-16_ohm_m2": 17.1}, "ground_state": {"method": "r²SCAN", "program": "dft", "energy_above_hull_meV_per_atom": 22, "magnetic_order": "none"}, "notes_on_the_results": {"notes": ["The plasma frequency is 5.92 eV along a, 5.66 along c and 4.83 along b, with a root mean square of 5.49. On their own k-mesh, these sums have 0.58 states per eV and atom at the Fermi level.", "The resistivity times λ is 10.4 × 10⁻¹⁶ Ω m² along a, 11.0 along c and 17.1 along b, with a harmonic mean of 12.2."]}, "run_times": {"this_property": ["r²SCAN single point with band energies (7 atoms, 280 k-points, bands at 84 k-points): 21 s on 4 vCPUs (AMD EPYC).", "r²SCAN single point with band energies, 6 runs (7 atoms, 280 k-points): from 7 s (bands at 320 k-points) to 16 s (bands at 1,398 k-points) on 16 vCPUs (AMD EPYC), summing to 61 s.", "BoltzTraP2, band interpolation and Boltzmann transport, 4 runs (7 atoms, 7 bands): from 12 s (84 irreducible k-points) to 22 s (1,398 irreducible k-points) on 4 vCPUs (AMD EPYC), summing to 67 s.", "Together these used 22 vCPU-minutes."]}}